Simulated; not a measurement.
{"formula": "CaVRh2", "space_group": "P4/mmm", "property": "plasma frequency and Fermi velocity", "method": {"name": "r²SCAN", "program": "The DFT code and BoltzTraP2 26.3.1", "known_error": "In our tests on 28 metals, its plasma frequencies missed the measured ones by 13% in the median and were mostly too high, most of all in the magnets Fe and FeSn, at 1.7 and 2.6 times the measured."}, "notes": ["BoltzTraP2 interpolated the bands from 276 irreducible k-points. The sums over the Fermi surface are at 300 K, without spin–orbit coupling. The plasma frequency is Drude's, unscreened. All electrons are taken to have one mean free path λ, which isn't calculated. Correlations that make electrons heavier are left out.", "These are the figures of the magnetic order that is given, and can change much with that order.", "The remaining notes are on the crystal's structure and ground state.", "r²SCAN can give a metal moments that are too large, or that the real one lacks, and can choose the wrong order."], "values": {"plasma_frequency_eV": 3.67, "rms_fermi_velocity_1e5_m_per_s": 4.65, "resistivity_times_mean_free_path_1e-16_ohm_m2": 19.2, "lowest_plasma_frequency_eV": 3.49, "highest_plasma_frequency_eV": 3.75, "resistivity_times_mean_free_path_along_best_axis_1e-16_ohm_m2": 18.8, "resistivity_times_mean_free_path_along_worst_axis_1e-16_ohm_m2": 20.1, "spin_polarisation_of_current_percent": -34}, "structure": {"cell": {"a": 3.026, "c": 7.236}, "sites": [["Ca", "1a", 0, 0, 0], ["V", "1b", 0, 0, 0.5], ["Rh", "2h", 0.5, 0.5, 0.3047]], "relaxed_in": "r²SCAN", "starting_structure": "a calculated one from the Alexandria database"}, "ground_state": {"method": "r²SCAN", "program": "dft", "energy_above_hull_meV_per_atom": 48, "magnetic_order": "ferromagnetic"}, "notes_on_the_results": {"notes": ["The plasma frequency is 3.75 eV in the ab plane and 3.49 along c, with a root mean square of 3.67.", "The resistivity times λ is 18.8 × 10⁻¹⁶ Ω m² in the ab plane and 20.1 along c, with a harmonic mean of 19.2.", "The mean plasma frequency is 2.10 eV for the majority spin and 3.01 eV for the minority spin, which add in squares. In these sums the two spins have 0.18 and 0.22 states per eV and atom, with root-mean-square velocities of 3.99 and 5.12 × 10⁵ m/s. With one relaxation time, the current's spin polarisation is 34%, in favour of the minority spin."]}, "run_times": {"this_property": ["r²SCAN single point with band energies, 3 runs (4 atoms, 3,872 k-points, spin-polarised): from 14 s (bands at 126 k-points) to 18 s (bands at 320 k-points) on 16 vCPUs (AMD EPYC), summing to 48 s.", "BoltzTraP2, band interpolation and Boltzmann transport, 2 runs (4 atoms, 12 bands): 13 s (126 irreducible k-points) and 13 s (276 irreducible k-points) on 4 vCPUs (AMD EPYC).", "Together these used 15 vCPU-minutes."]}}